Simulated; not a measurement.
{"formula": "EuPtIn", "space_group": "Pnma", "property": "altermagnetism and spin splitting", "method": {"name": "r²SCAN", "program": "dft", "known_error": "Its classing of a given order agreed with a second analysis for all 137 antiferromagnets in our tests, so it is as sure as the calculated order and structure."}, "notes": ["These values belong to the calculated collinear order, which may well not be the real one, and another order would have others.", "In the calculated order, spins are opposed in half of the Eu–Eu pairs at 3.80 Å and in all at 3.89 Å. The real crystal's pattern can be another.", "The values leave out spin–orbit coupling.", "The remaining notes are on the crystal's structure and ground state.", "r²SCAN puts Eu's filled 4f levels too high, which narrows the gap of a compound of divalent Eu or closes it, and its volume can be 5% too small.", "r²SCAN can choose the wrong magnetic order in a metal."], "caution": "The crystal's structure or ground state is in some doubt; see the notes after the results.", "values": {"is_altermagnet": false, "largest_spin_moment_within_a_sphere_μB": 6.76, "best_other_order_less_best_altermagnet_meV_per_magnetic_atom": -9.2}, "structure": {"cell": {"a": 7.395, "b": 4.48, "c": 8.457}, "sites": [["Eu", "4c", 0.0339, 0.25, 0.1788], ["Pt", "4c", 0.2683, 0.25, 0.878], ["In", "4c", 0.1461, 0.25, 0.5644]], "relaxed_in": "r²SCAN", "starting_structure": "a calculated one from the Materials Project"}, "ground_state": {"method": "r²SCAN", "program": "dft", "energy_above_hull_meV_per_atom": 0, "magnetic_order": "antiferromagnetic", "kind_of_order_is_decided_in_this_method": false}, "notes_on_the_results": {"notes": ["It isn't an altermagnet, since a translation takes one spin's atoms to the other's, which makes the two spins' bands the same at every k-point. Of the orders that were searched, the best altermagnet lies 9.2 meV per Eu higher. That compares the best order of each sort on the structure and k-points of the search's rougher runs, and so leaves out what each gains by relaxing.", "The remaining notes are on the crystal's structure and ground state.", "The magnetic order is undecided, since the lowest states are too close to rank with confidence.", "Spin–orbit coupling takes the ground state's density of states at the Fermi level from 0.86 to 1.07 per eV per atom. So large a change may come from a sharp peak, and is then unreliable."]}}